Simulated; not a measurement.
{"formula": "Ca2RhIn8", "space_group": "P4/mmm", "property": "orbital make-up of the electronic states", "method": {"name": "r²SCAN, with Löwdin's projections of the states", "program": "our DFT code", "known_error": "In our tests on 61 crystals, our DFT code and VASP agreed within 0.05 eV on a centre and 1 point on a share nine times in ten, but another choice of orbitals often changes a share by 10 to 60% of itself, and typically moves a centre by 0.1 eV, or by 0.3 for an early metal's d and 0.7 for a metal's p."}, "notes": ["Our DFT code projects the states on free atoms' orbitals, made orthogonal by Löwdin's method, and our own script averages over energy, so counts and shares are approximate.", "A shell's centre is the mean energy of the middle 80% of its filled states, over all its element's atoms, and its marks are the means around their 10% and 90% points. Its count includes its share of the bonds, so a formally empty shell has one too.", "Energies are from the Fermi level, and states are counted down to −12 eV, or −17 for In 5s and In 5p. A shell may have gaps between its marks, so its centre is a mean and needn't be a level. Weight in a distant band can pull a mark far out, and the centre too.", "Densities of states are of both spins, and are converged to about 5%, except beside narrow peaks and in dips. Those at the Fermi level are averaged over about 0.1 eV, so beside a steep edge they take in its tail.", "The rest of the states lies in shells that aren't named, such as most elements' outer s, or in no orbital, as between the atoms. Most metals' empty p shells aren't projected on, so their neighbours' counts and shares take in part of that weight.", "The empty d shell of Ca is projected on for the shares, and not for the counts.", "The d shell of Ca is wide enough to take in part of the neighbours' states, so its weight at the Fermi level can be too high.", "These states are calculated without spin–orbit coupling, which would split In 5p."], "values": {"filled_shells": {"Rh 4d": {"electrons_per_atom": 8.5, "centre_eV": -2.4, "lower_mark_eV": -4.0, "upper_mark_eV": -1.1}, "In 5s": {"electrons_per_atom": 1.2, "centre_eV": -5.39, "lower_mark_eV": -8.2, "upper_mark_eV": -1.8}, "In 5p": {"electrons_per_atom": 2.1, "centre_eV": -2.94, "lower_mark_eV": -7.0, "upper_mark_eV": -0.6}}, "states_at_the_fermi_level_per_eV_per_atom": 0.37, "mean_states_per_eV_per_atom_in_ranges_from_the_fermi_level": {"−1.5 to 0 eV": 0.49, "−0.3 to 0 eV": 0.34, "0 to 0.3 eV": 0.38, "0 to 1.5 eV": 0.42}, "shares_at_the_fermi_level_percent": {"In 5p": 55, "Ca 3d": 18, "In 5s": 14, "Rh 4d": 9, "the rest": 3}, "states_at_the_fermi_level_per_eV_per_atom_of_its_element": {"Ca 3d": 0.37, "Rh 4d": 0.35, "In 5s": 0.073, "In 5p": 0.28}}, "structure": {"cell": {"a": 4.656, "c": 12.226}, "sites": [["Ca", "2g", 0, 0, 0.307], ["Rh", "1a", 0, 0, 0], ["In", "2e", 0, 0.5, 0.5], ["In", "2h", 0.5, 0.5, 0.306], ["In", "4i", 0, 0.5, 0.1214]], "relaxed_in": "r²SCAN", "starting_structure": "a calculated one, made by putting other elements into a structure from the Materials Project or the Crystallography Open Database and relaxing it with the learned potential PET-OMat"}, "ground_state": {"method": "r²SCAN", "program": "our DFT code", "energy_above_hull_meV_per_atom": 19, "magnetic_order": "none"}, "notes_on_the_results": {"notes": ["Within 1.5 eV of the Fermi level the density of states, per eV and atom and averaged over about 0.1 eV, is highest (0.62) at −1.40 eV. Within 1.5 eV of the Fermi level it is lowest (0.34) at −0.15 eV."]}, "run_times": {"this_property": ["Our DFT code, r²SCAN single point with density of states, 2 runs (11 atoms, 192 k-points, 1,176-point k-mesh for the density of states): 21 s each on 16 vCPUs (AMD EPYC).", "Of these, the runs added for the analysis of the shells (methods run: r²SCAN) used 5.6 vCPU-minutes.", "Of these, the runs added for the analysis of the Fermi level (methods run: r²SCAN) used 5.6 vCPU-minutes.", "A calculation may also rest on runs that weren't added for it."]}}